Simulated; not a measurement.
{"formula": "BaHf(PO4)2", "space_group": "P-3m1", "property": "point defect", "of": {"defect": "N on O's site", "site": ["O", "6i", 0.1752, 0.8248, 0.3292]}, "method": {"name": "HSE06 supercell at one k-point, with the atoms held where r²SCAN left them after a search in PBEsol, and corrected for its size", "program": "VASP 6.6.1, with our DFT code for the band gap and the permittivities, and pydefect 0.10.1 for the correction"}, "notes": ["Charges from +1 to −1 were calculated, in a supercell of 96 atoms whose images lie 10.5 Å apart. There, at one mean-value k-point, away from Γ, VASP relaxed eleven defect structures with PBEsol, and then, with r²SCAN, the best at each charge that the defect held. A relaxation stops, often at its first step in the second functional, once it is predicted to gain under 4 meV more in the first or 8 meV in the second, and that gain is counted. One that runs out of steps may have up to 50 meV left. The size correction (after Kumagai and Oba) uses a static permittivity of 8.9 to 13.9 by axis. Of two sites it is on the one that is lowest at a charge of −1, by 0.64 eV in PBEsol. Its other charges were started only there, and on another site its levels may differ.", "Each charge's spin was chosen at a k-point that splits degenerate levels, and in PBEsol unless another came close there, so a higher one may be the true one. Only the nearest neighbours are listed, so longer bonds may be left out.", "The remaining notes are on the crystal's structure and ground state.", "The gap in r²SCAN is typically 20 to 30% too narrow, by our tests."], "caution": "Some of these results are doubtful; see the notes after them.", "structure": {"cell": {"a": 5.263, "c": 7.517}, "sites": [["Ba", "1a", 0, 0, 0], ["Hf", "1b", 0, 0, 0.5], ["P", "2d", "1/3", "2/3", 0.256], ["O", "2d", "1/3", "2/3", 0.0559], ["O", "6i", 0.1752, 0.8248, 0.3292]], "relaxed_in": "r²SCAN", "starting_structure": "a calculated one from the Materials Cloud three-dimensional crystals database, as copied in the data set Massive Atomic Diversity"}, "values": {"host_band_gap_eV": 6.26, "stable_charges": [1, 0, -1], "transition_levels": [{"charges": "+1/0", "above_valence_band_eV": 1.38, "below_conduction_band_eV": 4.88}, {"charges": "0/-1", "above_valence_band_eV": 2.44, "below_conduction_band_eV": 3.82}]}, "ground_state": {"method": "r²SCAN", "program": "our DFT code", "energy_above_hull_meV_per_atom": 8, "magnetic_order": "none"}, "notes_on_the_results": {"notes": ["The perfect crystal gains by a distortion that a defect or a carrier set off in another calculation, so it is probably unstable at 0 K, and these numbers are for the undistorted form.", "VASP then ran HSE06 on three of the defect's structures and on the perfect cell, with the atoms held. Those are the states that were stable in r²SCAN or might become so, and the hybrid hasn't tested any other charge. The valence-band top is the perfect cell's highest level, moved by r²SCAN's step from its k-point to the true top, and the gap of 6.3 eV is HSE06's by our DFT code. These values leave out spin–orbit coupling, which narrows the ground state's gap by 0.02 eV.", "As the Fermi level rises through the gap, the defect's charge goes from +1 to 0, then −1. (+1/0) lies 1.38 eV above the valence-band top and 4.88 eV below the conduction-band bottom. (0/−1) lies 2.44 eV above the valence-band top and 3.82 eV below the conduction-band bottom.", "Counting from the valence-band top, the study from r²SCAN's energies, in the same gap, has (+1/0) at 1.45 eV; (0/−1) at 2.49 eV.", "At a charge of −1, it has 1 P at 1.55 Å and 1 Hf at 1.94 Å, where O had 1 P at 1.54 Å and 1 Hf at 2.05 Å. At a charge of 0, with one unpaired electron and 77% of the atoms' spin on one N, it has 1 P at 1.62 Å and 1 Hf at 2.12 Å, where O had 1 P at 1.54 Å and 1 Hf at 2.05 Å. At a charge of +1, with two unpaired electrons and 72% of the atoms' spin on one N, it has 1 P at 1.65 Å and 1 Hf at 2.27 Å, where O had 1 P at 1.54 Å and 1 Hf at 2.05 Å.", "At a charge of +1, HSE06 leaves a force of 1.1 eV/Å, net of any in the perfect cell, on an atom, so that state might gain up to some tenths of an eV by relaxing.", "HSE06 often makes so wide a gap too narrow, by a few tenths of an eV or, in the widest, by over 2 eV, so levels may lie further from one edge or both than is given, and one just inside the true gap may be missed.", "The remaining notes are on the crystal's structure and ground state.", "The crystal lies 8 meV per atom above another structure of this formula, one from the Materials Project in space group C2/m."], "on_the_method": {"known_error": "Only two deep acceptors' levels were checked, which were 0.06 and 0.13 eV deeper than measured."}}, "run_times": {"this_property": ["Our DFT code, r²SCAN single point (12 atoms, 75 k-points): 4 s on 4 vCPUs (AMD EPYC).", "Our DFT code, HSE06 single point with band energies (12 atoms, 36 k-points, bands at 1 k-point): 23 s on 16 vCPUs (AMD EPYC).", "Our DFT code, r²SCAN single point with band energies (12 atoms, 144 k-points, bands at 4 k-points): 5 s on 4 vCPUs (AMD EPYC).", "Our DFT code, r²SCAN DFPT Γ-point phonons, permittivity and Born charges with their ground state (12 atoms, 75 k-points, further k-points of its own for the field's response): 17 s on 16 vCPUs (AMD EPYC).", "pydefect, finite-size charge corrections, 12 runs: 2 to 4 s each on 4 vCPUs, summing to 32 s.", "Its runs, timed or not, include those on the perfect crystal, and the semilocal search for the defect's structures."]}}